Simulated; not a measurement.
{"material": "amorphous Sr₀.₉Zn₀.₁O₀.₈₆N₀.₁ on monolayer WS₂", "family": "amorphous insulators on monolayer channels", "design": {"channel": "WS2", "host": "Sr", "guest": "Zn", "share": 0.1, "nitrogen": 0.1}, "what": "one periodic stack of amorphous Sr₀.₉Zn₀.₁O₀.₈₆N₀.₁ and monolayer WS₂, with two interfaces", "formula": "Sr53W12Zn6H8N6O54S24", "method": "A stack is periodic, with one perfect trigonal prismatic sheet of 12 formula units between the two faces of a film of the insulator. The film was melted and quenched alone by the learned potential PET-MAD, with every mass set to 25 u, and four hydrogens on each face, which extra anions balance (two H₂O in an oxide). Restraints kept it within 21 Å, the anions apart, and each hydrogen on an anion near its face. That potential, with D3's dispersion, laid the sheet on the film and set the stack's height. Then r²SCAN+rVV10 relaxed its atoms for up to about eight steps at Γ, and r²SCAN at one other k-point lined up the sheet and the film's middle by the potentials at their atoms. The insulator's edges are medians over 6 cells of the glass alone, which PET-MAD quenched and r²SCAN relaxed. They are from PBE0 with 1/ε∞ of exact exchange, in one snapshot of PET-MAD's zero-point and 300 K vibrations. The sheet is cut from the 2H crystal, as r²SCAN+rVV10 relaxes that. Its edges are the free sheet's in HSE06, each moved as spin–orbit coupling moves r²SCAN's. The code is our DFT code, but for the crystal, the spin–orbit shifts and the glass's ε∞, which are VASP's.", "check_against_measurements": {"summary": "This method failed its check, against 20 barriers for holes by photoemission on MoS₂ and WS₂ of one or more layers. A change of insulator was 1.31 eV off (root mean square), where 0.5 was allowed and predicting no change gives 1.28. The values were 1.0 eV off, and the worst, one each of TiO₂ and ZnO, 2.5 eV. Three changes of channel on silica were 0.95 eV off, against 0.57. Six conduction edges by internal photoemission were from 0.4 eV too low to 1.4 eV too high. These figures are from before hydrogen was tethered to the anions in the melt. The channel's gap, which the barrier for electrons subtracts, is unchecked, as are the density, the permittivity and the bonds.", "properties": {}}, "caveats": ["The barriers rest on the dipoles of the film's faces, which the potential and the assumed amount of hydrogen set, and the standard errors leave that out. The potential feels no long-range field, and nothing keeps a film unpolarised. So a stack's barriers are for the film's middle, between faces whose own can differ by 2 eV. An insulator that is grown on a sheet may meet it quite differently, and its screening of the sheet's gap isn't included.", "A stack has a gap if r²SCAN gives it over 0.3 eV at its one k-point. The others are averaged in, and the mean is unsound if they are the majority.", "By our own rule, a cell is partly crystallised if its cations' strongest Bragg peak is over half a perfect crystal's. Glassy ones have 0.15 to 0.4 of it, and some lie between.", "The hybrid's gaps of these glasses can miss those of real films by about 2 eV either way. Silica's is 9.9 eV against a measured 8.9 (Afanas'ev and Stesmans, 2000).", "The quick quench leaves defects in some films, such as molecules of water, or silicon with under four anions."], "this_stack": {"electron_barrier_ev": null, "hole_barrier_ev": null, "r2scan_gap_at_one_k_point_ev": 0.047}, "mean_of_all_stacks": {"electron_barrier_ev": null, "hole_barrier_ev": null, "percent_with_a_gap": 6.25}, "partly_crystallised": false, "strongest_bragg_peak_of_the_cations": 0.479, "closest_pair_across_without_hydrogen": {"atoms": "S–O", "angstrom": 2.94}, "hydrogens_on_no_anion": 0, "quench_ps": 15.3, "structure_from_learned_potential": {"lattice_angstrom": [[10.97, 0.0, 0.0], [-5.485, 9.5, 0.0], [0.0, 0.0, 28.18]], "sites_fractional": [["W", 0.1721, 0.662, 0.0665], ["S", 0.8376, 0.3283, 0.0117], ["S", 0.8394, 0.3305, 0.1222], ["W", 0.3405, 0.9965, 0.0685], ["S", 0.0044, 0.662, 0.011], ["S", 0.0042, 0.6612, 0.1209], ["W", 0.1715, 0.1644, 0.0684], ["S", 0.8382, 0.8298, 0.0111], ["S", 0.8371, 0.8316, 0.1206], ["W", 0.3378, 0.4954, 0.0677], ["S", 0.0064, 0.1632, 0.0116], ["S", 0.0043, 0.1635, 0.123], ["W", 0.5048, 0.8306, 0.0678], ["S", 0.1726, 0.4957, 0.0111], ["S", 0.1723, 0.4967, 0.1227], ["W", 0.5043, 0.3282, 0.0681], ["S", 0.1733, 0.9956, 0.0145], ["S", 0.1694, 0.995, 0.123], ["W", 0.6717, 0.663, 0.0668], ["S", 0.3386, 0.3279, 0.0125], ["S", 0.3387, 0.3308, 0.1238], ["W", 0.8382, 0.998, 0.0668], ["S", 0.5052, 0.6645, 0.0127], ["S", 0.5055, 0.6626, 0.1227], ["W", 0.6709, 0.1623, 0.0679], ["S", 0.3391, 0.8311, 0.0119], ["S", 0.3362, 0.827, 0.123], ["W", 0.8377, 0.4954, 0.0664], ["S", 0.5049, 0.1623, 0.0125], ["S", 0.5057, 0.1634, 0.1242], ["W", 0.0029, 0.8277, 0.0669], ["S", 0.6701, 0.4944, 0.0116], ["S", 0.6718, 0.4974, 0.1222], ["W", 0.0063, 0.3299, 0.0671], ["S", 0.6706, 0.9968, 0.0118], ["S", 0.672, 0.9962, 0.1234], ["Sr", 0.0531, 0.5863, 0.8375], ["Zn", 0.3286, 0.0267, 0.4357], ["N", 0.2887, 0.6439, 0.8754], ["Sr", 0.6953, 0.8305, 0.8446], ["Sr", 0.7181, 0.2226, 0.8337], ["O", 0.5064, 0.82, 0.4535], ["Sr", 0.6187, 0.6864, 0.7271], ["Sr", 0.7443, 0.599, 0.4078], ["O", 0.9037, 0.0507, 0.2794], ["O", 0.953, 0.6863, 0.574], ["Sr", 0.1709, 0.7993, 0.6242], ["Sr", 0.9435, 0.0144, 0.7387], ["Sr", 0.9429, 0.6899, 0.7322], ["O", 0.2683, 0.6532, 0.3306], ["O", 0.1709, 0.1334, 0.4755], ["O", 0.0546, 0.9115, 0.6798], ["Sr", 0.8656, 0.0873, 0.3662], ["O", 0.1778, 0.1597, 0.7779], ["O", 0.1622, 0.4792, 0.4677], ["O", 0.8555, 0.7747, 0.4734], ["O", 0.7994, 0.433, 0.4707], ["O", 0.4358, 0.4929, 0.3559], ["O", 0.6011, 0.5744, 0.8653], ["O", 0.4148, 0.1853, 0.2775], ["Sr", 0.7278, 0.2285, 0.5211], ["O", 0.2501, 0.2944, 0.8874], ["O", 0.3381, 0.0668, 0.8779], ["O", 0.945, 0.3527, 0.5681], ["Zn", 0.5966, 0.0245, 0.4262], ["O", 0.9472, 0.0261, 0.5698], ["O", 0.5912, 0.0057, 0.3524], ["Sr", 0.1528, 0.4612, 0.6131], ["O", 0.0677, 0.2585, 0.6754], ["O", 0.3933, 0.905, 0.675], ["Sr", 0.2724, 0.024, 0.7363], ["Sr", 0.5413, 0.7447, 0.3628], ["Sr", 0.5024, 0.4725, 0.2789], ["Zn", 0.359, 0.6312, 0.8143], ["Sr", 0.726, 0.5729, 0.5245], ["Sr", 0.407, 0.2727, 0.8331], ["O", 0.7245, 0.5749, 0.6719], ["Sr", 0.6151, 0.3451, 0.7261], ["Sr", 0.8359, 0.7952, 0.2885], ["O", 0.5142, 0.4601, 0.7677], ["Sr", 0.0413, 0.5949, 0.5081], ["O", 0.0577, 0.572, 0.6747], ["O", 0.0964, 0.8612, 0.2948], ["Sr", 0.8392, 0.4644, 0.6236], ["Sr", 0.0389, 0.8735, 0.4069], ["N", 0.4907, 0.7771, 0.7752], ["Sr", 0.8135, 0.4769, 0.2166], ["Sr", 0.1656, 0.1328, 0.6275], ["O", 0.2827, 0.3607, 0.5717], ["Sr", 0.0614, 0.2534, 0.8367], ["O", 0.6108, 0.3452, 0.5756], ["O", 0.8089, 0.1251, 0.4538], ["Sr", 0.5013, 0.1265, 0.6271], ["Sr", 0.4038, 0.5134, 0.9149], ["O", 0.2898, 0.6904, 0.5713], ["Sr", 0.6569, 0.9657, 0.261], ["O", 0.2442, 0.3901, 0.2666], ["Sr", 0.8387, 0.8022, 0.623], ["Sr", 0.9881, 0.2976, 0.261], ["Sr", 0.0542, 0.2413, 0.5112], ["O", 0.5083, 0.1326, 0.7791], ["Sr", 0.5163, 0.8122, 0.6174], ["Sr", 0.3356, 0.9395, 0.3218], ["Sr", 0.0023, 0.5935, 0.3176], ["Zn", 0.5933, 0.3269, 0.4542], ["Sr", 0.3832, 0.9165, 0.8367], ["O", 0.2756, 0.0756, 0.3756], ["O", 0.8066, 0.7675, 0.7795], ["O", 0.9308, 0.3585, 0.8802], ["Sr", 0.7368, 0.8978, 0.4969], ["Sr", 0.2503, 0.687, 0.4169], ["Sr", 0.3143, 0.63, 0.243], ["O", 0.3929, 0.8962, 0.2381], ["Sr", 0.6126, 0.0105, 0.7307], ["Sr", 0.5094, 0.4549, 0.6203], ["Zn", 0.6939, 0.562, 0.8099], ["O", 0.001, 0.6263, 0.399], ["N", 0.206, 0.8495, 0.4657], ["O", 0.1641, 0.7889, 0.7797], ["Zn", 0.2481, 0.4564, 0.3338], ["O", 0.2834, 0.0205, 0.5772], ["O", 0.6157, 0.0199, 0.5728], ["O", 0.8116, 0.4752, 0.7902], ["Sr", 0.8388, 0.1276, 0.6233], ["Sr", 0.0659, 0.9182, 0.5225], ["O", 0.7387, 0.5056, 0.2961], ["Sr", 0.9468, 0.3793, 0.4144], ["O", 0.3887, 0.2471, 0.6755], ["O", 0.1117, 0.2762, 0.362], ["Sr", 0.4011, 0.9082, 0.5202], ["Sr", 0.9514, 0.3526, 0.7268], ["Sr", 0.1555, 0.0639, 0.9141], ["O", 0.5688, 0.723, 0.2724], ["O", 0.8409, 0.1476, 0.7795], ["O", 0.9254, 0.0151, 0.8813], ["Sr", 0.649, 0.2618, 0.3229], ["O", 0.1691, 0.4799, 0.7817], ["O", 0.617, 0.9941, 0.8781], ["Sr", 0.2801, 0.3564, 0.7318], ["N", 0.8041, 0.831, 0.3717], ["O", 0.6065, 0.6813, 0.5708], ["O", 0.8748, 0.719, 0.2115], ["O", 0.7271, 0.907, 0.675], ["O", 0.8826, 0.3294, 0.332], ["Sr", 0.3956, 0.5693, 0.5106], ["Sr", 0.3037, 0.3003, 0.4119], ["N", 0.5189, 0.1306, 0.4591], ["N", 0.5197, 0.4465, 0.467], ["Sr", 0.1652, 0.1323, 0.3032], ["Sr", 0.2655, 0.6995, 0.7277], ["O", 0.7327, 0.2424, 0.6756], ["Sr", 0.3777, 0.2315, 0.5258], ["Sr", 0.127, 0.8092, 0.2159], ["O", 0.7178, 0.2176, 0.2381], ["O", 0.0563, 0.5646, 0.234], ["H", 0.4306, 0.166, 0.2454], ["H", 0.8392, 0.7542, 0.1871], ["H", 0.6666, 0.187, 0.2086], ["H", 0.4215, 0.9432, 0.2079], ["H", 0.359, 0.7238, 0.897], ["H", 0.8782, 0.0421, 0.9044], ["H", 0.6047, 0.007, 0.9112], ["H", 0.9474, 0.3654, 0.9139]]}, "structure_after_r2scan": {"lattice_angstrom": [[10.97, 0.0, 0.0], [-5.485, 9.5, 0.0], [0.0, 0.0, 28.18]], "sites_fractional": [["W", 0.1676, 0.6602, 0.0649], ["S", 0.832, 0.3254, 0.0099], ["S", 0.8337, 0.3271, 0.121], ["W", 0.3542, 0.9978, 0.0669], ["S", 0.9999, 0.6609, 0.0096], ["S", 0.0003, 0.6602, 0.1195], ["W", 0.1661, 0.1625, 0.0666], ["S", 0.8317, 0.8285, 0.0091], ["S", 0.8307, 0.831, 0.1197], ["W", 0.3352, 0.4974, 0.0659], ["S", 0.0021, 0.1623, 0.0099], ["S", 0.9999, 0.1625, 0.1212], ["W", 0.4959, 0.8292, 0.0662], ["S", 0.1701, 0.4965, 0.0088], ["S", 0.1698, 0.4972, 0.1218], ["W", 0.5011, 0.3263, 0.0666], ["S", 0.1757, 0.9929, 0.0145], ["S", 0.1725, 0.9933, 0.1201], ["W", 0.6683, 0.6595, 0.0654], ["S", 0.3345, 0.3265, 0.0112], ["S", 0.3335, 0.3285, 0.1217], ["W", 0.8338, 0.9968, 0.065], ["S", 0.5027, 0.6656, 0.0108], ["S", 0.5014, 0.6627, 0.1218], ["W", 0.66, 0.1611, 0.0662], ["S", 0.3334, 0.8255, 0.0085], ["S", 0.331, 0.82, 0.1237], ["W", 0.8322, 0.4921, 0.0651], ["S", 0.5037, 0.1664, 0.0081], ["S", 0.506, 0.1682, 0.1257], ["W", 0.9936, 0.8249, 0.0654], ["S", 0.6654, 0.4908, 0.0094], ["S", 0.6669, 0.493, 0.1219], ["W", 0.0043, 0.331, 0.0653], ["S", 0.6657, 0.9954, 0.0104], ["S", 0.6679, 0.9947, 0.1216], ["Sr", 0.0569, 0.5827, 0.8374], ["Zn", 0.3242, 0.0322, 0.4375], ["N", 0.2937, 0.644, 0.8751], ["Sr", 0.6946, 0.827, 0.8447], ["Sr", 0.7201, 0.2205, 0.8335], ["O", 0.5056, 0.821, 0.4536], ["Sr", 0.6188, 0.6816, 0.7278], ["Sr", 0.7464, 0.6006, 0.4089], ["O", 0.9058, 0.0564, 0.28], ["O", 0.9528, 0.6845, 0.5744], ["Sr", 0.1702, 0.7969, 0.6251], ["Sr", 0.9419, 0.0097, 0.7389], ["Sr", 0.9421, 0.686, 0.7331], ["O", 0.2722, 0.6598, 0.3315], ["O", 0.1758, 0.1288, 0.4754], ["O", 0.0542, 0.9086, 0.6799], ["Sr", 0.8665, 0.0906, 0.3666], ["O", 0.1777, 0.155, 0.7779], ["O", 0.1645, 0.4763, 0.4682], ["O", 0.8549, 0.7773, 0.4744], ["O", 0.8002, 0.4346, 0.4706], ["O", 0.4393, 0.4978, 0.3572], ["O", 0.6007, 0.5727, 0.8663], ["O", 0.4186, 0.1931, 0.2792], ["Sr", 0.7283, 0.2292, 0.5214], ["O", 0.2487, 0.291, 0.8873], ["O", 0.3278, 0.0575, 0.8792], ["O", 0.948, 0.3538, 0.5677], ["Zn", 0.5983, 0.0284, 0.4268], ["O", 0.9468, 0.0255, 0.5697], ["O", 0.5966, 0.0123, 0.3522], ["Sr", 0.1535, 0.4584, 0.6142], ["O", 0.0678, 0.256, 0.6753], ["O", 0.3935, 0.9028, 0.6749], ["Sr", 0.272, 0.0195, 0.7361], ["Sr", 0.545, 0.7498, 0.3636], ["Sr", 0.5056, 0.4777, 0.2802], ["Zn", 0.3594, 0.6228, 0.8136], ["Sr", 0.7274, 0.5729, 0.525], ["Sr", 0.4022, 0.2632, 0.8333], ["O", 0.724, 0.5721, 0.6723], ["Sr", 0.6148, 0.3416, 0.7269], ["Sr", 0.8401, 0.7993, 0.2875], ["O", 0.5132, 0.4552, 0.7688], ["Sr", 0.0443, 0.5882, 0.512], ["O", 0.0574, 0.5691, 0.6747], ["O", 0.1007, 0.8674, 0.2933], ["Sr", 0.8388, 0.4619, 0.6245], ["Sr", 0.0352, 0.8787, 0.4098], ["N", 0.4911, 0.7736, 0.7753], ["Sr", 0.8187, 0.483, 0.2166], ["Sr", 0.1659, 0.1308, 0.6281], ["O", 0.2821, 0.3583, 0.5717], ["Sr", 0.0604, 0.2477, 0.8357], ["O", 0.6122, 0.3436, 0.5758], ["O", 0.8107, 0.1269, 0.4539], ["Sr", 0.502, 0.1245, 0.6275], ["Sr", 0.4017, 0.5098, 0.9146], ["O", 0.2868, 0.6872, 0.5709], ["Sr", 0.6594, 0.9725, 0.2628], ["O", 0.2486, 0.3984, 0.2674], ["Sr", 0.8377, 0.7995, 0.624], ["Sr", 0.9929, 0.3051, 0.2635], ["Sr", 0.056, 0.2383, 0.5117], ["O", 0.5065, 0.1284, 0.78], ["Sr", 0.5159, 0.8108, 0.6179], ["Sr", 0.3375, 0.9449, 0.3237], ["Sr", 0.0072, 0.6018, 0.3186], ["Zn", 0.5927, 0.3258, 0.4536], ["Sr", 0.3812, 0.9128, 0.8372], ["O", 0.273, 0.0786, 0.3766], ["O", 0.8062, 0.7644, 0.7799], ["O", 0.9341, 0.355, 0.8791], ["Sr", 0.7344, 0.8996, 0.4996], ["Sr", 0.2526, 0.6859, 0.4178], ["Sr", 0.3188, 0.6385, 0.2452], ["O", 0.3967, 0.9034, 0.2393], ["Sr", 0.6127, 0.0075, 0.731], ["Sr", 0.5101, 0.4527, 0.6207], ["Zn", 0.6933, 0.5568, 0.8111], ["O", 0.0076, 0.6348, 0.4009], ["N", 0.205, 0.8482, 0.4659], ["O", 0.1653, 0.7846, 0.7791], ["Zn", 0.2516, 0.4623, 0.3347], ["O", 0.2838, 0.0172, 0.5771], ["O", 0.6166, 0.0161, 0.5718], ["O", 0.8129, 0.4717, 0.7898], ["Sr", 0.839, 0.1257, 0.6239], ["Sr", 0.0635, 0.9153, 0.5246], ["O", 0.7457, 0.515, 0.2951], ["Sr", 0.9479, 0.382, 0.4155], ["O", 0.3894, 0.2447, 0.6756], ["O", 0.1128, 0.281, 0.3617], ["Sr", 0.4003, 0.9077, 0.5204], ["Sr", 0.9515, 0.3504, 0.7271], ["Sr", 0.1486, 0.0617, 0.9153], ["O", 0.5727, 0.7288, 0.2737], ["O", 0.8408, 0.1443, 0.7787], ["O", 0.9218, 0.0154, 0.8816], ["Sr", 0.6533, 0.269, 0.3231], ["O", 0.1702, 0.4759, 0.7813], ["O", 0.616, 0.9921, 0.8773], ["Sr", 0.2802, 0.3525, 0.7322], ["N", 0.8076, 0.8345, 0.3711], ["O", 0.6061, 0.6797, 0.5715], ["O", 0.8812, 0.7254, 0.2089], ["O", 0.7264, 0.9044, 0.6751], ["O", 0.8865, 0.3392, 0.3332], ["Sr", 0.3967, 0.5694, 0.5118], ["Sr", 0.303, 0.3052, 0.4129], ["N", 0.5161, 0.1288, 0.4615], ["N", 0.5213, 0.448, 0.4676], ["Sr", 0.1675, 0.1359, 0.3035], ["Sr", 0.2657, 0.6959, 0.7273], ["O", 0.7322, 0.2396, 0.6753], ["Sr", 0.3798, 0.2307, 0.5268], ["Sr", 0.1327, 0.8158, 0.2154], ["O", 0.7237, 0.2247, 0.2389], ["O", 0.0614, 0.5727, 0.2348], ["H", 0.4342, 0.1742, 0.247], ["H", 0.8383, 0.7626, 0.1881], ["H", 0.6717, 0.1946, 0.2095], ["H", 0.4293, 0.9564, 0.2102], ["H", 0.3691, 0.7243, 0.8955], ["H", 0.8707, 0.0441, 0.9024], ["H", 0.6042, 0.0029, 0.9106], ["H", 0.9527, 0.3605, 0.9126]]}, "definitions": "The barrier for holes is the channel's valence edge less the insulator's, and that for electrons is the insulator's conduction edge less the channel's. By our own rule, the glass's valence edge passes over one filled level for every 20 anions, which in oxides usually puts it 0.2 to 0.7 eV under the highest, and with nitrogen can put it further. Its conduction edge passes over up to as many empty levels that are spread over fewer than ten atoms.", "notes_on_the_results": {"why_null": "Most of this design's stacks have no gap, so charge can cross their interfaces and pin the line-up. The mean barriers are left null, as are those of each stack with no gap."}, "run_times": ["r²SCAN and HSE06 on the channel in our DFT code, 2 runs (3 to 12 atoms): 22 to 28 s each on 16 vCPUs (AMD EPYC, Intel Xeon).", "melt, quench and vibrations of the glass with PET-MAD, 6 runs (104 atoms): 2,010 to 2,328 s each on 4 vCPUs (AMD EPYC).", "r²SCAN relaxation of the glass in our DFT code, 6 runs (104 atoms): 210 to 1,118 s each on 16 vCPUs (AMD EPYC, Intel Xeon).", "levels of the glass in our DFT code, once with HSE06 and twice with dielectric-dependent PBE0, 6 runs (104 atoms): 412 to 640 s each on 16 vCPUs (AMD EPYC, Intel Xeon).", "melt and quench of the film with PET-MAD, 16 runs (127 atoms): 1,657 to 3,925 s each on 4 vCPUs (AMD EPYC).", "relaxation of the sheet on the film with PET-MAD and D3, 16 runs (163 atoms): 245 to 634 s each on 4 vCPUs (AMD EPYC).", "r²SCAN+rVV10 relaxation of the stack in our DFT code, 16 runs (163 atoms): 104 to 286 s each on 16 vCPUs (AMD EPYC, Intel Xeon)."]}